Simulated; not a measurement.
{"formula": "Na2Be4(B2O5)(BO3)2", "space_group": "P1", "property": "a calculation that gave no result", "of": "a U for most anions' p and metals' d shells, and the gap", "method": {"name": "ACBN0, starting from the crystal as relaxed in r²SCAN", "program": "Octopus 16.4", "in_general": "ACBN0 gives most anions' p shells and most metals' filled or filling d shells a U, from their Hartree–Fock energy, self-consistently in PBEsol without spin–orbit coupling. Its orbitals aren't orthogonalised, which can change gaps by 1 eV. A magnet starts from its ground state's order, and its orbitals' states aren't searched. On 67 crystals, four magnetic, our tests missed measured gaps by 0.5 eV on average, and by up to 2.4. Our own scripts read the gaps from them."}, "notes": ["Its times may leave out other runs that it had begun."], "structure": {"cell": {"a": 8.833, "b": 12.73, "c": 15.227, "alpha": 90, "beta": 89.98, "gamma": 69.61}, "sites": [["Na", "1a", 0, 0, 0], ["Na", "1a", 0.0038, 0.5012, 0.6624], ["Na", "1a", 0.0246, 0.4315, 0.2057], ["Na", "1a", 0.0282, 0.9516, 0.5334], ["Na", "1a", 0.1128, 0.5442, 0.9013], ["Na", "1a", 0.1223, 0.9852, 0.7621], ["Na", "1a", 0.1273, 0.4668, 0.4373], ["Na", "1a", 0.1839, 0.9072, 0.2991], ["Na", "1a", 0.475, 0.0304, 0.7975], ["Na", "1a", 0.5234, 0.485, 0.9381], ["Na", "1a", 0.5262, 0.9624, 0.2608], ["Na", "1a", 0.5279, 0.4134, 0.4033], ["Na", "1a", 0.623, 0.0028, 0.0396], ["Na", "1a", 0.6254, 0.513, 0.7014], ["Na", "1a", 0.6471, 0.96, 0.5085], ["Na", "1a", 0.6575, 0.4373, 0.1597], ["Be", "1a", 0.0341, 0.7934, 0.8874], ["Be", "1a", 0.0352, 0.264, 0.0613], ["Be", "1a", 0.0439, 0.2723, 0.5518], ["Be", "1a", 0.0623, 0.7396, 0.3931], ["Be", "1a", 0.0979, 0.1872, 0.8896], ["Be", "1a", 0.1036, 0.6871, 0.0554], ["Be", "1a", 0.1071, 0.1499, 0.3971], ["Be", "1a", 0.1124, 0.6582, 0.5622], ["Be", "1a", 0.2892, 0.2979, 0.8066], ["Be", "1a", 0.3009, 0.7772, 0.6369], ["Be", "1a", 0.3088, 0.2537, 0.3092], ["Be", "1a", 0.3149, 0.7701, 0.1462], ["Be", "1a", 0.3312, 0.1813, 0.6459], ["Be", "1a", 0.3337, 0.7, 0.809], ["Be", "1a", 0.3338, 0.1772, 0.1374], ["Be", "1a", 0.3586, 0.6506, 0.3028], ["Be", "1a", 0.5326, 0.2803, 0.0627], ["Be", "1a", 0.5395, 0.7896, 0.8976], ["Be", "1a", 0.5453, 0.253, 0.5557], ["Be", "1a", 0.5504, 0.7547, 0.39], ["Be", "1a", 0.5905, 0.1911, 0.8955], ["Be", "1a", 0.6067, 0.6686, 0.0521], ["Be", "1a", 0.6109, 0.6771, 0.5612], ["Be", "1a", 0.6182, 0.1462, 0.388], ["Be", "1a", 0.7911, 0.2928, 0.8114], ["Be", "1a", 0.8071, 0.7627, 0.1475], ["Be", "1a", 0.8076, 0.7856, 0.6382], ["Be", "1a", 0.8154, 0.2526, 0.3065], ["Be", "1a", 0.8282, 0.6971, 0.8055], ["Be", "1a", 0.8342, 0.1656, 0.1389], ["Be", "1a", 0.8356, 0.189, 0.6475], ["Be", "1a", 0.8544, 0.6542, 0.3127], ["B", "1a", 0.0611, 0.2392, 0.7244], ["B", "1a", 0.072, 0.725, 0.7249], ["B", "1a", 0.0782, 0.1944, 0.2259], ["B", "1a", 0.0829, 0.708, 0.2247], ["B", "1a", 0.3025, 0.2464, 0.9748], ["B", "1a", 0.3053, 0.4828, 0.0923], ["B", "1a", 0.3118, 0.7465, 0.9765], ["B", "1a", 0.3158, 0.9854, 0.9392], ["B", "1a", 0.3174, 0.4588, 0.2605], ["B", "1a", 0.3219, 0.9711, 0.1088], ["B", "1a", 0.3299, 0.9783, 0.6079], ["B", "1a", 0.3308, 0.2029, 0.4747], ["B", "1a", 0.3339, 0.7057, 0.4753], ["B", "1a", 0.3405, 0.9572, 0.4389], ["B", "1a", 0.3455, 0.4883, 0.7642], ["B", "1a", 0.3493, 0.4576, 0.5933], ["B", "1a", 0.5644, 0.7467, 0.7248], ["B", "1a", 0.5659, 0.2298, 0.7267], ["B", "1a", 0.5738, 0.2062, 0.2244], ["B", "1a", 0.5897, 0.6927, 0.2235], ["B", "1a", 0.8002, -0.0072, 0.8502], ["B", "1a", 0.8081, 0.2376, 0.9759], ["B", "1a", 0.8166, 0.7393, 0.9756], ["B", "1a", 0.8166, 0.4719, 0.5176], ["B", "1a", 0.8185, 0.2191, 0.4749], ["B", "1a", 0.8197, 0.9869, 0.682], ["B", "1a", 0.8203, 0.4553, 0.3519], ["B", "1a", 0.8259, 0.7197, 0.4742], ["B", "1a", 0.8353, 0.9627, 0.1821], ["B", "1a", 0.8403, 0.4889, 0.8478], ["B", "1a", 0.8436, 0.4695, 0.0161], ["B", "1a", 0.8674, 0.9475, 0.3512], ["O", "1a", 0.0045, 0.7116, 0.1469], ["O", "1a", 0.011, 0.177, 0.303], ["O", "1a", 0.0153, 0.6901, 0.302], ["O", "1a", 0.1875, 0.0192, 0.4155], ["O", "1a", 0.2017, 0.5281, 0.5681], ["O", "1a", 0.207, 0.255, 0.7239], ["O", "1a", 0.2096, 0.5592, 0.0358], ["O", "1a", 0.213, 0.7469, 0.7237], ["O", "1a", 0.2126, 0.0584, 0.8824], ["O", "1a", 0.2166, 0.2213, 0.225], ["O", "1a", 0.2191, 0.2618, 0.8975], ["O", "1a", 0.228, 0.2389, 0.0522], ["O", "1a", 0.2293, 0.7243, 0.2273], ["O", "1a", 0.23, 0.7574, 0.898], ["O", "1a", 0.2309, 0.7557, 0.0544], ["O", "1a", 0.2435, 0.7237, 0.5511], ["O", "1a", 0.244, 0.2238, 0.5513], ["O", "1a", 0.2465, 0.4749, 0.1771], ["O", "1a", 0.248, 0.2093, 0.3972], ["O", "1a", 0.2501, 0.9089, 0.6314], ["O", "1a", 0.2616, 0.4275, 0.7994], ["O", "1a", 0.2597, 0.9751, 0.0235], ["O", "1a", 0.2617, 0.6945, 0.3977], ["O", "1a", 0.2875, 0.3836, 0.3155], ["O", "1a", 0.307, 0.8949, 0.1667], ["O", "1a", 0.3531, 0.0534, 0.6643], ["O", "1a", 0.3835, 0.5667, 0.8118], ["O", "1a", 0.3952, 0.0453, 0.1312], ["O", "1a", 0.3954, 0.9694, 0.5231], ["O", "1a", 0.405, 0.4671, 0.6783], ["O", "1a", 0.408, 0.5202, 0.2862], ["O", "1a", 0.4456, 0.8858, 0.3818], ["O", "1a", 0.446, 0.3808, 0.5376], ["O", "1a", 0.4556, 0.412, 0.0695], ["O", "1a", 0.4638, 0.2333, 0.9766], ["O", "1a", 0.4673, 0.9207, 0.9149], ["O", "1a", 0.4752, 0.7231, 0.9738], ["O", "1a", 0.4836, 0.7498, 0.8022], ["O", "1a", 0.4881, 0.2237, 0.8043], ["O", "1a", 0.4902, 0.7023, 0.4764], ["O", "1a", 0.4906, 0.2167, 0.1474], ["O", "1a", 0.4958, 0.1791, 0.4753], ["O", "1a", 0.4993, 0.21, 0.6498], ["O", "1a", 0.5, 0.7202, 0.6492], ["O", "1a", 0.5066, 0.1834, 0.2998], ["O", "1a", 0.511, 0.6908, 0.1463], ["O", "1a", 0.5145, 0.6911, 0.302], ["O", "1a", 0.6921, 0.5385, 0.0362], ["O", "1a", 0.6962, 0.0611, 0.9089], ["O", "1a", 0.7063, 0.2532, 0.7264], ["O", "1a", 0.7098, 0.763, 0.7237], ["O", "1a", 0.7215, 0.2191, 0.2247], ["O", "1a", 0.719, 0.2582, 0.9005], ["O", "1a", 0.7242, 0.0171, 0.3835], ["O", "1a", 0.7269, 0.5504, 0.5747], ["O", "1a", 0.7318, 0.2397, 0.0546], ["O", "1a", 0.7349, 0.7502, 0.5494], ["O", "1a", 0.7359, 0.2242, 0.3968], ["O", "1a", 0.7365, 0.7452, 0.8977], ["O", "1a", 0.74, 0.222, 0.5525], ["O", "1a", 0.7407, 0.734, 0.0529], ["O", "1a", 0.743, 0.6965, 0.2239], ["O", "1a", 0.7449, -0.005, 0.7641], ["O", "1a", 0.7471, 0.7245, 0.3962], ["O", "1a", 0.7488, 0.8952, 0.164], ["O", "1a", 0.7517, 0.4604, 0.4355], ["O", "1a", 0.7586, 0.423, 0.8192], ["O", "1a", 0.7984, 0.3814, 0.2931], ["O", "1a", 0.8108, 0.9083, 0.6243], ["O", "1a", 0.8478, 0.039, 0.1225], ["O", "1a", 0.8659, 0.5661, 0.7936], ["O", "1a", 0.8998, 0.0571, 0.6614], ["O", "1a", 0.9064, 0.4774, 0.9326], ["O", "1a", 0.9051, 0.523, 0.3309], ["O", "1a", 0.9106, 0.9553, 0.2635], ["O", "1a", 0.9318, 0.3926, 0.075], ["O", "1a", 0.9519, 0.9243, 0.8726], ["O", "1a", 0.9696, 0.404, 0.5377], ["O", "1a", 0.9725, 0.7395, 0.9744], ["O", "1a", 0.9726, 0.2123, 0.9746], ["O", "1a", 0.9776, 0.2083, 0.4747], ["O", "1a", 0.9795, 0.8718, 0.4022], ["O", "1a", 0.9842, 0.2376, 0.6468], ["O", "1a", 0.9893, 0.2248, 0.8015], ["O", "1a", 0.9919, 0.685, 0.4757], ["O", "1a", 0.9972, 0.724, 0.8036], ["O", "1a", 1.0019, 0.7033, 0.6499], ["O", "1a", 1.003, 0.1926, 0.1473]], "relaxed_in": "r²SCAN", "starting_structure": "a measured one from the Crystallography Open Database"}, "notes_on_the_results": {"notes": ["The calculation was stopped at our limit on time or memory, which doesn't show that ACBN0 fails here."]}, "run_times": {"this_calculation": ["Octopus, PBEsol ACBN0 self-consistent DFT+U ground state, unfinished (168 atoms, 2×2×2 k-mesh, 52×76×90 real-space grid): 68 s on 60 vCPUs (Intel Xeon)."]}}